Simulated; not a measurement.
{"formula": "Sc4CoRh", "space_group": "C2/c", "property": "electric field gradients and quadrupole couplings", "method": {"name": "r²SCAN", "program": "dft", "known_error": "In our tests on 74 crystals, none a known magnet or with a U, 83 quadrupole couplings lay typically 10% from the measured ones, but small ones can be far off, and in four salts with nearly degenerate d orbitals Fe's Mössbauer splittings were mostly 1.6 to 3 times too large."}, "notes": ["The gradients are for atoms at rest. Vzz is the tensor's principal value of largest size. A coupling is the size of eQVzz/h, for the isotope's tabulated quadrupole moment Q (Stone, IAEA, INDC(NDS)-0833, 2021). A site's number counts its element's sites in the structure's order.", "The gradients are those of the magnetic state, whose order, uneven filling of the orbitals or slight distortion can give a site a gradient or an asymmetry that the structure's symmetry forbids. Where it makes a site's atoms differ, the largest is given. An NQR line leaves out the hyperfine field of that order, which would split it.", "The remaining notes are on the crystal's structure and ground state.", "r²SCAN puts the magnetic metals Cr, Fe and Co too low in energy beside many of their compounds, so one that has been made can seem unstable, most of all where that element is among its competing phases.", "r²SCAN can give a metal moments that are too large, or that the real one lacks, and can choose the wrong order."], "caution": "Some of these results are doubtful; see the notes after them.", "structure": {"cell": {"a": 8.188, "b": 12.017, "c": 5.609, "beta": 121.47}, "sites": [["Sc", "8f", 0.1252, 0.1747, 0.0953], ["Sc", "8f", 0.2007, 0.4363, 0.2789], ["Co", "4e", 0, 1.0011, 0.25], ["Rh", "4e", 0, 0.6405, 0.25]], "relaxed_in": "r²SCAN", "starting_structure": "a calculated one from the Alexandria database"}, "values": {"sites": {"Sc1": {"Vzz_1e21_V_per_m2": -2.03, "asymmetry": 0.81, "Vzz_axis": "towards a neighbouring Co", "isotope": "45Sc", "quadrupole_coupling_size_MHz": 10.8, "highest_NQR_line_MHz": 2.15}, "Sc2": {"Vzz_1e21_V_per_m2": -3.1, "asymmetry": 0.86, "Vzz_axis": "towards a neighbouring Rh", "isotope": "45Sc", "quadrupole_coupling_size_MHz": 16.5, "highest_NQR_line_MHz": 3.26}, "Co": {"Vzz_1e21_V_per_m2": -2.98, "asymmetry": 0.11, "isotope": "59Co", "quadrupole_coupling_size_MHz": 30.3, "highest_NQR_line_MHz": 6.48}, "Rh": {"Vzz_1e21_V_per_m2": 6.97, "asymmetry": 0.56}}}, "ground_state": {"method": "r²SCAN", "program": "dft", "energy_above_hull_meV_per_atom": 51, "magnetic_order": "antiferromagnetic"}, "notes_on_the_results": {"notes": ["At Co and Rh, a coarser mesh of k-points may change the gradient by up to a quarter, or by 0.04 × 10²¹ V/m² where it is small.", "Where the asymmetry is near 1, Vzz's sign and axis say little."]}, "run_times": {"this_property": ["r²SCAN single point with electric field gradients (24 atoms, 432 k-points, spin-polarised): 29 min on 32 vCPUs (Intel Xeon).", "r²SCAN single point with electric field gradients, 2 runs (24 atoms, 216 k-points, spin-polarised): 4.6 to 9.3 min each on 16 vCPUs (AMD EPYC).", "Together these used 19 vCPU-hours."]}}